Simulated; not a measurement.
{"formula": "C16H15N2O3P", "space_group": "P-1", "property": "refractive index and optical absorption", "method": {"name": "r²SCAN+rVV10 by independent particles, moved to HSE06's gap, without excitons, local fields, phonons or spin–orbit coupling", "program": "dft", "known_error": "In our tests on three crystals of molecules or rare-gas atoms the refractive index was 6 to 9% too high, partly because their relaxed cells are denser than the measured ones."}, "notes": ["Local fields, which are strong in a molecule or a molecular ion, would lower the index most along its bonds, and can halve the birefringence, though they hardly changed a carbonate's.", "The onsets rest on HSE06's gap, which is too narrow in such crystals, and leave out excitons, which lower a real edge and so take back much of that error, or reverse it. In our two tests, that gap lay 0.3 and 0.4 eV above the measured edge of absorption.", "Coordinates of k are in the reciprocal axes of the conventional cell.", "The remaining notes are on the crystal's structure and ground state.", "In a crystal of molecules, the gap in r²SCAN+rVV10 was typically 35 to 45% narrower than by G₀W₀ in our tests."], "values": {"refractive_index_at_long_wavelengths": 1.79, "electronic_permittivity": 3.19, "refractive_index_at_589_nm": 1.84, "refractive_index_at_589_nm_by_polarisation": {"at 44° from b": 1.62, "at 50° from b": 1.87, "at 34° from a": 2.01}, "birefringence_at_long_wavelengths": 0.335, "birefringence_at_589_nm": 0.384, "abbe_number": 20, "onset_of_direct_absorption_at_1_per_μm_eV": 3.74, "onset_above_band_gap_eV": 0.07, "onset_of_direct_absorption_at_10_per_μm_eV": 4.43, "direct_absorption_at_589_nm_per_μm": 0, "efficiency_of_an_ideal_solar_cell_0.5_μm_thick_by_direct_absorption_percent": 0.4}, "structure": {"cell": {"a": 6.841, "b": 9.445, "c": 11.901, "alpha": 77.49, "beta": 73.59, "gamma": 74.05}, "sites": [["C", "2i", 0.0457, 0.1296, 0.2766], ["C", "2i", 0.0157, 0.7647, 0.4076], ["C", "2i", 0.0522, 0.5159, 0.3132], ["C", "2i", 0.1078, 0.3589, 0.7063], ["C", "2i", 0.1228, 0.2329, 0.6575], ["C", "2i", 0.1443, 0.1347, 0.065], ["C", "2i", 0.0657, 0.834, 0.9369], ["C", "2i", 0.1997, 0.118, 0.1718], ["C", "2i", 0.1871, 0.5196, 0.3788], ["C", "2i", 0.1659, 0.8398, 0.7243], ["C", "2i", 0.2035, 0.4553, 0.8587], ["C", "2i", 0.2537, 0.3572, 0.777], ["C", "2i", 0.2202, 0.8206, 0.8322], ["C", "2i", 0.3437, 0.4461, 0.9261], ["C", "2i", 0.4469, 0.2548, 0.7668], ["C", "2i", 0.4244, 0.7456, 0.1616], ["H", "2i", 0.012, 0.8596, 0.446], ["H", "2i", 0.0912, 0.1125, 0.3595], ["H", "2i", 0.0705, 0.4138, 0.28], ["H", "2i", 0.0566, 0.5377, 0.8719], ["H", "2i", 0.1107, 0.8182, 1.0198], ["H", "2i", 0.24, 0.1315, 0.6708], ["H", "2i", 0.2646, 0.1232, -0.0164], ["H", "2i", 0.2684, 0.6446, 0.4783], ["H", "2i", 0.3142, 0.4273, 0.3973], ["H", "2i", 0.3631, 0.0944, 0.1741], ["H", "2i", 0.3086, 0.5225, 0.9892], ["H", "2i", 0.274, 0.8247, 0.1686], ["H", "2i", 0.3819, 0.0752, 0.4302], ["H", "2i", 0.3836, 0.793, 0.8349], ["H", "2i", 0.5011, 0.1788, 0.702], ["P", "2i", 0.36, 0.8179, 0.5866], ["O", "2i", 0.2929, 0.9422, 0.4914], ["O", "2i", 0.3886, 0.6627, 0.5611], ["O", "2i", 0.432, 0.1696, 0.3871], ["N", "2i", 0.1656, 0.6423, 0.4245], ["N", "2i", 0.4726, 0.6529, 0.0826]], "relaxed_in": "r²SCAN+rVV10", "starting_structure": "a measured one from the Crystallography Open Database"}, "ground_state": {"method": "r²SCAN+rVV10", "program": "dft", "energy_above_hull_meV_per_atom": 192, "magnetic_order": "none"}, "notes_on_the_results": {"notes": ["Every transition is moved up by 0.82 eV, which makes the least direct gap 3.71 eV, as in HSE06. The band gap in HSE06 is 3.67 eV, and without phonons nothing is absorbed between the two.", "The transition across r²SCAN+rVV10's least direct gap, at a point near k = (0.08, 0.16, 0.41), is weak: its Kane energy 2|p|²/m is 0.03 eV, as a mean over polarisations. The first transition at that point whose mean Kane energy is 1 eV or more lies 0.79 eV higher.", "Some polarisation reaches 1 per μm at 3.71 eV, and at 4.14 eV all of them do, a spread of 0.42 eV. The first polarisation lies at 22° from b and the last at 42° from a, 60° apart.", "Up to 11 eV, the mean ε₂, smoothed by 0.1 eV, has peaks of 2.9 at 4.8 eV, 4.3 at 6.2 eV and 1.0 at 7.9 eV.", "The remaining notes are on the crystal's structure and ground state.", "Its volume ends 7% smaller than in the measured structure from which it began. The calculation leaves out thermal and zero-point expansion."]}, "run_times": {"this_property": ["HSE06 single point with band energies (74 atoms, 18 k-points, bands at 8 k-points): 42 s on 32 vCPUs (Intel Xeon).", "r²SCAN+rVV10 single point with independent-particle optics (74 atoms, 24 k-points, 285 bands, k·p interpolation between the k-points): 61 s on 16 vCPUs (Intel Xeon).", "r²SCAN+rVV10 single point with independent-particle optics (74 atoms, 24 k-points, 1 k-point for the optics, 102 empty bands): 29 s on 16 vCPUs (AMD EPYC).", "Together these used 46 vCPU-minutes."]}}